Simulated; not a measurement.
{"formula": "PbAs2O6", "space_group": "P6_3/mcm", "property": "electric field gradients and quadrupole couplings", "method": {"name": "r²SCAN", "program": "dft", "known_error": "In our tests on 74 crystals, 83 quadrupole couplings of various elements lay typically 10% from the measured ones, and within 25% four times in five, though small ones can be far off."}, "notes": ["The gradients are for atoms at rest. Vzz is the tensor's principal value of largest size. A coupling is the size of eQVzz/h, for the isotope's tabulated quadrupole moment Q (Stone, IAEA, INDC(NDS)-0833, 2021).", "Spin–orbit coupling is left out, which can move the gradients at and beside Pb. In our tests it moved some heavy elements' by next to nothing, and Bi's in Bi₂Se₃ by over half.", "We haven't compared a gradient at Pb with measurement, so the known error doesn't cover it.", "The remaining notes are on the crystal's structure and ground state.", "The gap in r²SCAN is typically 20 to 30% too narrow, by our tests.", "With spin–orbit coupling a gap in r²SCAN is usually too narrow, so it needn't be nearer the real one than the gap without."], "values": {"sites": {"Pb": {"Vzz_1e21_V_per_m2": -17.1, "asymmetry": 0.0}, "As": {"Vzz_1e21_V_per_m2": 1.28, "asymmetry": 0.0, "Vzz_axis": "along c", "isotope": "75As", "quadrupole_coupling_size_MHz": 9.66, "highest_NQR_line_MHz": 4.83}, "O": {"Vzz_1e21_V_per_m2": -11.6, "asymmetry": 0.78, "isotope": "17O", "quadrupole_coupling_size_MHz": 7.2, "highest_NQR_line_MHz": 1.98}}}, "structure": {"cell": {"a": 4.886, "c": 11.062}, "sites": [["Pb", "2a", 0, 0, 0.25], ["As", "4d", "1/3", "2/3", 0], ["O", "12k", 0.3838, 0, 0.0936]], "relaxed_in": "r²SCAN", "starting_structure": "a guess, made by putting other elements into another crystal's structure, and relaxing or resizing it with learned potentials"}, "ground_state": {"method": "r²SCAN", "program": "dft", "energy_above_hull_meV_per_atom": 0, "magnetic_order": "none"}, "notes_on_the_results": {"notes": ["By Löwdin's projections, As's p orbital along the axis of Vzz holds 0.66 electrons, and the two across it 0.66 each on average. These counts move charge from anions to cations, so they compare only between sites with like neighbours, and to about 0.03 electron. In our tests an imbalance of under 0.2 electron followed the gradient poorly."]}, "run_times": {"this_property": ["r²SCAN single point with electric field gradients (18 atoms, 256 k-points): 13 s on 4 vCPUs (Intel Xeon).", "r²SCAN single point (18 atoms, 256 k-points): 27 s on 4 vCPUs (Intel Xeon).", "Together these used 2.7 vCPU-minutes."]}}